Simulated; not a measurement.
{"formula": "LaFeSb2", "space_group": "Pmma", "property": "altermagnetism and spin splitting", "method": {"name": "r²SCAN", "program": "dft", "known_error": "Its classing of a given order agreed with a second analysis for all 137 antiferromagnets in our tests, so it is as sure as the calculated order and structure."}, "notes": ["These values belong to the calculated collinear order, which may well not be the real one, and another order would have others.", "The values leave out spin–orbit coupling.", "The remaining notes are on the crystal's structure and ground state.", "r²SCAN puts the magnetic metals Cr, Fe and Co too low in energy beside many of their compounds, so one that has been made can seem unstable, most of all where that element is among its competing phases.", "r²SCAN can give a metal moments that are too large, or that the real one lacks, and can choose the wrong order."], "caution": "The crystal's structure or ground state is in some doubt; see the notes after the results.", "structure": {"cell": {"a": 6.076, "b": 6.141, "c": 10.972}, "sites": [["La", "2e", 0.25, 0, 0.2624], ["La", "2f", 0.25, 0.5, 0.7317], ["Fe", "4g", 0, 0.2887, 0], ["Sb", "2e", 0.25, 0, 0.8689], ["Sb", "2f", 0.25, 0.5, 0.1627], ["Sb", "4h", 0, 0.2472, 0.5]], "relaxed_in": "r²SCAN", "starting_structure": "a calculated one from the Open Quantum Materials Database"}, "values": {"is_altermagnet": false, "largest_spin_moment_within_a_sphere_μB": 3.02}, "ground_state": {"method": "r²SCAN", "program": "dft", "energy_above_hull_meV_per_atom": 78, "magnetic_order": "antiferromagnetic"}, "notes_on_the_results": {"notes": ["In the calculated order, spins are parallel out to 3.04 Å, and opposed in all of the Fe–Fe pairs at 3.55 Å and in none at 4.00 Å. The real crystal's pattern can be another.", "It isn't an altermagnet, since a translation takes one spin's atoms to the other's, which makes the two spins' bands the same at every k-point. None of the orders that were searched is one.", "The remaining notes are on the crystal's structure and ground state.", "The crystal's relaxation began in space group P4/nmm with 8 atoms in the primitive cell, and didn't keep that symmetry.", "Against the structure on which the magnetic orders were first compared, the lowest one's relaxation strains the crystal by up to 1.5% and shifts atoms by up to 0.23 Å."]}}